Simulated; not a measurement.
{"material": "amorphous SiO₂/largely crystalline HfO₂ with an oxide layer of 50% Dy and 50% Pr", "family": "dipole layers between amorphous silica and largely crystalline hafnia", "design": {"dopant": "Pr", "codopant": "Dy", "share": 50}, "added_cations_1e14_per_cm2": {"Dy": 3.63, "Pr": 3.63}, "method": "Learned potentials made this structure. NEP89 quenched the two films, and PET-MAD relaxed them, and then, with every mass set to 25 u, melted the middle of the stack at 5000 K, held it at 3200 K for 4.5 ps, cooled it to 1400 K in 9 ps and then to 100 K, and relaxed it. r²SCAN in our DFT code at 500 eV (PAW, Γ point, dipole correction) then relaxed it for up to 12 steps, towards 0.12 eV/Å. Atoms tagged 0 stayed where the potentials put them, and those tagged 2 moved as one body. The undoped stacks' and crystalline oxides' values were calculated beforehand in our DFT code, with the same PAW files. A threshold shift is the vacuum step of a blank, which is the same stack with a layer of HfO₂, less this stack's. The learned potential is poor for open 4f shells, so it melted Y in place of Dy, and only the DFT relaxation tells the two apart. There Dy is trivalent, with its 4f electrons held in the core, so their levels are left out of the gap. The learned potential is poor for open 4f shells, so it melted La in place of Pr, and only the DFT relaxation tells the two apart. There Pr is trivalent, with its 4f electrons held in the core, so their levels are left out of the gap.", "check_against_measurements": "This method missed its check: for six elements, differences between mean shifts were 0.32 V off, where 0.25 was allowed and predicting no change gives 0.44. That supports a large change's direction, and not its size. The other quantities are unchecked. Measured with Dy alone, in other stacks: about −0.25 V from a 1 nm cap, of which an unknown share reached the interface (Van Elshocht et al., Journal of Vacuum Science and Technology B 27, 209, 2009). No measured shift was compared for Pr.", "limits": "There is no silicon channel, gate metal or fixed charge, and the layer was put at the interface by hand. The potentials have no explicit long-range electrostatics. PET-MAD's energies favour large dipoles more than r²SCAN's do, so it probably exaggerates differences between layers. The slab's free faces can set its gap. The melt's height is fixed by an assumed volume for each oxide, which the added thickness mostly repeats.", "note": "This is one small glass. Its step scatters from glass to glass by 0.6 to 1.2 V, depending on the layer, so only the mean of many is a prediction. A state's shares are as our DFT code divides it among the atoms, and another division would give other shares.", "caution": "Some of these results are doubtful; see the notes after them.", "zero_of_the_shifts": "The blank only adds HfO₂ to HfO₂, which should shift nothing, yet its vacuum step lies 0.26 ± 0.05 V from that of the stack with no layer, for an unknown cause. So the zero of these shifts is unsure by about that much, and those from the blank were mostly more negative than the measured ones.", "threshold_shift_of_all_cells_V": {"mean": -0.549, "standard_error": 0.068, "cells": 128, "mean_from_the_stack_with_no_layer": -0.284}, "r2SCAN": {"vacuum_step_hafnia_less_silica_eV": 1.009, "slab_gap_eV": 2.623, "highest_filled_state_shares": {"Si": 0.0, "O": 0.95, "Hf": 0.04, "Pr": 0.0, "Dy": 0.0}, "lowest_empty_state_shares": {"Si": 0.39, "O": 0.6, "Hf": 0.0, "Pr": 0.01, "Dy": 0.0}, "threshold_shift_V": -2.862, "largest_force_left_eV_per_angstrom": 0.055, "dopants": {"Dy": {"effective_coordination_number": 4.93, "oxygen_bond_angstrom": 2.249, "share_of_its_oxygens_on_Si": 0.25, "share_of_its_oxygens_on_Hf": 0.62}, "Pr": {"effective_coordination_number": 5.49, "oxygen_bond_angstrom": 2.385, "share_of_its_oxygens_on_Si": 0.55, "share_of_its_oxygens_on_Hf": 0.35}}, "Si_O_Si_bridges": 43, "oxygens_on_one_Si": 9, "O_O_bonds": 0}, "structure_from_the_learned_potentials": {"cell_angstrom": [10.5, 10.5, 29.0], "elements": "Si Si Si O O O O O Si O O O O O O O O O Si O Si O O O Si O O O O O Si O Si O O Si Si O Si Si Si O O O Si O O O Si O O Si O Si Si O O O O O O O O Si O O O Si Si O Si Si Hf O O Hf Hf O Hf O O O O O O Hf O Hf O Hf Hf O O Hf Hf O O O O Hf O O Hf O O O O Hf Hf Hf O Hf O O O O O Hf O O O O O Hf O Hf Hf O Hf O O O Hf O Hf O O O O O Hf O O O Pr O O O O O O Dy Dy O O O O Pr Pr Dy O Pr O Dy", "tags": "10100011001001011011010010101011010110001111011001101101000110010101100012212221222112122222121212221112112111221111212111212122111122222121112111111111111111111111", "positions_angstrom": [[4.811, 8.202, 11.306], [5.356, 6.507, 5.781], [5.434, 1.826, 9.077], [4.18, 5.397, 5.62], [1.628, 4.806, 5.548], [1.114, 8.47, 7.715], [4.657, 4.202, 12.565], [6.91, 5.137, 11.41], [8.049, 5.33, 5.993], [6.78, 2.412, 8.446], [9.961, 4.755, 11.737], [6.089, 2.103, 5.929], [2.906, 4.525, 7.844], [1.71, 2.009, 13.261], [0.042, 10.028, 5.916], [6.981, 10.375, 14.284], [4.933, 6.77, 12.03], [6.75, 5.894, 5.188], [3.001, 5.549, 9.138], [5.628, 9.306, 12.186], [1.043, 8.726, 6.123], [5.367, 8.109, 9.764], [2.514, 9.02, 5.564], [9.442, 9.755, 8.249], [0.23, 1.849, 9.459], [4.476, 9.098, 7.467], [3.267, 8.739, 11.288], [7.927, 3.803, 6.501], [1.474, 10.073, 12.514], [8.487, 1.21, 6.698], [8.311, 4.62, 12.23], [9.2, 1.684, 10.049], [0.017, 8.71, 8.873], [8.444, 5.304, 13.673], [3.513, 2.834, 5.907], [0.861, 1.061, 12.284], [8.583, 1.591, 11.579], [0.571, 7.324, 5.462], [4.574, 1.642, 6.28], [4.758, 7.742, 8.301], [4.635, 3.796, 14.186], [8.045, 3.004, 12.122], [5.034, 1.697, 10.538], [8.189, 8.537, 12.792], [0.358, 5.767, 5.901], [1.157, 1.204, 10.653], [0.827, 9.044, 10.218], [5.62, 6.753, 7.364], [9.351, 6.058, 8.427], [0.727, 3.36, 9.58], [9.247, 4.9, 9.486], [4.083, 9.208, 5.886], [4.318, 5.127, 10.096], [0.197, 4.707, 10.28], [9.804, 0.37, 7.12], [9.616, 7.42, 9.222], [4.896, 7.964, 5.162], [0.142, 5.61, 7.522], [4.504, 1.344, 7.885], [7.473, 0.443, 11.705], [1.583, 5.608, 10.016], [0.369, 1.413, 7.825], [4.37, 0.25, 5.462], [5.259, 5.253, 11.5], [9.456, 5.36, 5.166], [1.08, 7.505, 12.466], [3.315, 7.041, 8.467], [1.624, 8.699, 11.607], [7.157, 9.732, 12.804], [8.207, 6.273, 7.313], [3.06, 4.377, 6.221], [7.349, 2.369, 6.91], [6.503, 7.496, 18.415], [9.96, 5.143, 23.782], [6.464, 7.95, 23.837], [8.284, 10.036, 19.679], [1.214, 9.101, 23.406], [9.962, 10.393, 23.783], [8.211, 3.85, 23.411], [2.951, 3.682, 19.907], [1.212, 7.631, 22.016], [1.211, 5.106, 21.824], [2.961, 5.143, 23.778], [4.417, 6.027, 18.058], [8.188, 8.62, 18.063], [2.962, 1.267, 22.308], [1.379, 3.405, 17.88], [8.214, 9.1, 23.411], [6.459, 2.7, 23.838], [6.461, 1.264, 22.313], [1.212, 3.851, 23.406], [8.21, 2.379, 22.024], [4.747, 3.324, 18.146], [2.963, 6.517, 22.308], [8.269, 4.75, 19.753], [4.721, 10.356, 21.825], [6.518, 8.977, 19.949], [2.963, 7.953, 23.833], [4.718, 5.107, 21.826], [4.713, 3.85, 23.408], [2.968, 6.235, 20.177], [9.685, 6.747, 16.239], [1.132, 10.038, 19.734], [8.213, 7.63, 22.022], [6.408, 6.912, 16.411], [8.164, 6.057, 18.26], [8.211, 5.104, 21.828], [2.874, 7.507, 18.423], [9.928, 7.36, 18.25], [3.015, 2.142, 18.466], [4.715, 7.631, 22.02], [9.96, 1.264, 22.31], [2.917, 8.967, 19.876], [10.069, 3.676, 19.814], [1.125, 8.721, 18.016], [6.48, 3.744, 19.928], [8.212, 10.354, 21.828], [6.488, 2.245, 18.43], [6.462, 5.141, 23.785], [9.975, 0.992, 20.17], [8.235, 3.414, 18.093], [2.84, 1.473, 16.401], [1.211, 10.356, 21.824], [10.071, 2.226, 18.348], [9.965, 7.952, 23.834], [4.746, 9.994, 19.74], [4.716, 9.101, 23.408], [1.21, 2.38, 22.017], [1.269, 4.847, 19.679], [4.758, 0.822, 18.226], [6.57, 1.006, 20.088], [9.952, 6.208, 20.106], [6.464, 6.514, 22.312], [4.713, 2.381, 22.018], [9.962, 6.516, 22.31], [6.463, 10.391, 23.787], [2.964, 10.393, 23.776], [1.235, 6.187, 18.208], [2.96, 2.703, 23.832], [4.766, 8.626, 18.159], [4.692, 4.807, 19.688], [2.98, 0.981, 20.156], [9.963, 2.702, 23.835], [9.954, 8.885, 19.884], [5.068, 0.313, 15.898], [6.339, 6.271, 20.097], [5.783, 4.631, 14.952], [1.179, 0.838, 18.209], [8.559, 0.769, 18.061], [3.258, 4.372, 14.906], [2.93, 7.785, 16.341], [8.654, 0.617, 15.813], [1.603, 2.932, 15.518], [9.784, 1.155, 12.594], [10.3, 9.665, 15.278], [4.714, 2.186, 14.211], [6.748, 1.737, 16.459], [7.913, 5.102, 16.038], [9.843, 7.598, 14.054], [1.787, 9.76, 16.082], [3.477, 10.055, 14.465], [3.86, 0.748, 12.653], [10.06, 2.251, 16.165], [4.424, 6.237, 15.892]]}, "structure_after_r2SCAN": {"cell_angstrom": [10.5, 10.5, 29.0], "elements": "Si Si Si O O O O O Si O O O O O O O O O Si O Si O O O Si O O O O O Si O Si O O Si Si O Si Si Si O O O Si O O O Si O O Si O Si Si O O O O O O O O Si O O O Si Si O Si Si Hf O O Hf Hf O Hf O O O O O O Hf O Hf O Hf Hf O O Hf Hf O O O O Hf O O Hf O O O O Hf Hf Hf O Hf O O O O O Hf O O O O O Hf O Hf Hf O Hf O O O Hf O Hf O O O O O Hf O O O Pr O O O O O O Dy Dy O O O O Pr Pr Dy O Pr O Dy", "tags": "10100011001001011011010010101011010110001111011001101101000110010101100012212221222112122222121212221112112111221111212111212122111122222121112111111111111111111111", "positions_angstrom": [[4.872, 8.131, 11.262], [5.356, 6.507, 5.781], [5.454, 1.791, 9.071], [4.18, 5.397, 5.62], [1.628, 4.806, 5.548], [1.114, 8.47, 7.715], [4.838, 4.053, 12.271], [7.034, 5.124, 11.154], [8.049, 5.33, 5.993], [6.78, 2.412, 8.446], [10.07, 4.579, 11.666], [6.089, 2.103, 5.929], [2.906, 4.525, 7.844], [1.815, 1.927, 13.069], [0.042, 10.028, 5.916], [7.26, 10.132, 14.036], [5.035, 6.686, 11.957], [6.75, 5.894, 5.188], [3.048, 5.545, 9.118], [5.7, 9.273, 12.04], [1.043, 8.726, 6.123], [5.428, 8.063, 9.722], [2.514, 9.02, 5.564], [9.442, 9.755, 8.249], [0.273, 1.856, 9.423], [4.476, 9.098, 7.467], [3.322, 8.655, 11.208], [7.927, 3.803, 6.501], [1.499, 9.994, 12.422], [8.487, 1.21, 6.698], [8.379, 4.59, 12.05], [9.242, 1.767, 9.979], [0.017, 8.71, 8.873], [8.509, 5.384, 13.415], [3.513, 2.834, 5.907], [0.885, 0.98, 12.188], [8.608, 1.587, 11.489], [0.571, 7.324, 5.462], [4.574, 1.642, 6.28], [4.758, 7.742, 8.301], [4.907, 3.596, 13.873], [8.049, 2.981, 12.057], [5.079, 1.609, 10.521], [8.295, 8.419, 12.287], [0.358, 5.767, 5.901], [1.173, 1.124, 10.56], [0.876, 8.998, 10.18], [5.62, 6.753, 7.364], [9.351, 6.058, 8.427], [0.851, 3.338, 9.496], [9.321, 4.873, 9.459], [4.083, 9.208, 5.886], [4.422, 5.134, 9.951], [0.294, 4.655, 10.225], [9.804, 0.37, 7.12], [9.61, 7.421, 9.207], [4.896, 7.964, 5.162], [0.142, 5.61, 7.522], [4.504, 1.344, 7.885], [7.539, 0.406, 11.489], [1.65, 5.589, 10.001], [0.369, 1.413, 7.825], [4.37, 0.25, 5.462], [5.395, 5.207, 11.325], [9.456, 5.36, 5.166], [1.164, 7.382, 12.36], [3.315, 7.041, 8.467], [1.683, 8.609, 11.548], [7.295, 9.61, 12.51], [8.207, 6.273, 7.313], [3.06, 4.377, 6.221], [7.349, 2.369, 6.91], [6.841, 7.268, 17.958], [10.3, 4.878, 23.309], [6.803, 7.685, 23.364], [8.605, 9.78, 19.22], [1.553, 8.836, 22.933], [10.302, 10.128, 23.31], [8.55, 3.585, 22.938], [3.293, 3.436, 19.466], [1.552, 7.366, 21.542], [1.55, 4.841, 21.351], [3.3, 4.878, 23.304], [4.748, 5.8, 17.557], [8.528, 8.391, 17.601], [3.302, 1.002, 21.834], [1.69, 3.166, 17.502], [8.553, 8.835, 22.937], [6.798, 2.435, 23.365], [6.8, 0.999, 21.84], [1.551, 3.586, 22.932], [8.549, 2.114, 21.551], [5.077, 3.097, 17.7], [3.302, 6.252, 21.834], [8.606, 4.505, 19.312], [5.06, 10.091, 21.352], [6.852, 8.718, 19.494], [3.302, 7.688, 23.36], [5.057, 4.842, 21.353], [5.052, 3.586, 22.935], [3.314, 5.981, 19.693], [9.986, 6.442, 15.844], [1.458, 9.779, 19.27], [8.552, 7.365, 21.548], [6.767, 6.709, 15.948], [8.465, 5.829, 17.838], [8.55, 4.838, 21.354], [3.193, 7.262, 17.946], [10.254, 7.106, 17.818], [3.37, 1.917, 18.049], [5.054, 7.366, 21.546], [10.299, 1.0, 21.837], [3.253, 8.717, 19.386], [10.401, 3.423, 19.398], [1.426, 8.46, 17.574], [6.815, 3.498, 19.47], [8.551, 10.089, 21.355], [6.831, 2.018, 18.006], [6.801, 4.876, 23.311], [10.312, 0.734, 19.689], [8.586, 3.19, 17.665], [3.163, 1.324, 15.98], [1.55, 10.091, 21.35], [10.393, 1.986, 17.946], [10.304, 7.687, 23.36], [5.082, 9.736, 19.274], [5.055, 8.836, 22.935], [1.549, 2.115, 21.543], [1.606, 4.6, 19.229], [5.105, 0.601, 17.779], [6.905, 0.742, 19.63], [10.291, 5.952, 19.636], [6.803, 6.249, 21.838], [5.052, 2.116, 21.545], [10.301, 6.25, 21.836], [6.802, 10.126, 23.313], [3.303, 10.128, 23.303], [1.567, 5.933, 17.745], [3.299, 2.438, 23.358], [5.116, 8.408, 17.671], [5.024, 4.585, 19.218], [3.306, 0.716, 19.681], [10.302, 2.437, 23.362], [10.275, 8.634, 19.437], [5.337, 0.22, 15.49], [6.645, 6.023, 19.627], [6.102, 4.388, 14.577], [1.494, 0.566, 17.711], [8.828, 0.568, 17.618], [3.567, 4.222, 14.59], [3.238, 7.607, 15.901], [8.93, 0.513, 15.41], [1.896, 2.854, 15.246], [9.812, 1.119, 12.504], [10.511, 9.49, 14.927], [4.956, 1.986, 13.826], [7.071, 1.671, 15.996], [8.174, 4.812, 15.716], [9.844, 7.514, 13.815], [2.031, 9.586, 15.71], [3.69, 9.82, 14.144], [3.838, 0.62, 12.399], [10.359, 2.109, 15.76], [4.764, 6.12, 15.418]]}, "notes_on_the_results": {"known_limit": "Where our DFT code holds a lanthanide's 4f shell in the core, it uses pslibrary's PAW files with an added f projector. That projector was set by agreement with VASP, so a repeat in VASP isn't wholly independent. "}, "run_times": ["melt and quench of 2 cells with the learned potential PET-MAD, 64 runs (164 atoms): 3,172 to 6,674 s each on 4 vCPUs (AMD EPYC, Intel Xeon).", "r²SCAN relaxation in our DFT code, 128 runs (164 atoms): 151 to 1,107 s each on 16 vCPUs (AMD EPYC, Intel Xeon).", "HSE06 single point in our DFT code, 4 runs (164 atoms): 592 to 872 s each on 16 vCPUs (AMD EPYC, Intel Xeon)."]}